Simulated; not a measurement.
{"formula": "Sc3IrPd2Sn3", "space_group": "P-62m", "property": "Bader charges", "method": {"name": "r²SCAN, with Bader's analysis of the density", "program": "our DFT code", "known_error": "In our tests on over 100 crystals, our DFT code's and VASP's mean charges of an element differed by 0.01 e in the median, and by about 0.3 e at most, in perchlorates, where our DFT code's match a calculation with all the electrons."}, "notes": ["A Bader charge is not an oxidation state: in a salt it's usually smaller, and in an alloy it also counts how the atoms share the space.", "Our own script averages the atoms' charges, and gives any maximum of the density on a bond between two like atoms of a non-metal or metalloid to those atoms.", "Electrons between the atoms, as in an electride, count as an atom's unless the density has a maximum there.", "The values leave out spin–orbit coupling."], "values": {"mean_charges_e": {"Sc": 1.6, "Ir": -1.62, "Pd": -1.46, "Sn": -0.08}, "mean_basin_volumes_Å3": {"Sc": 11.5, "Ir": 23.1, "Pd": 24.9, "Sn": 22.2}}, "structure": {"cell": {"a": 7.48, "c": 3.589}, "sites": [["Sc", "3f", 0.3876, 0, 0], ["Ir", "1a", 0, 0, 0], ["Pd", "2d", "1/3", "2/3", 0.5], ["Sn", "3g", 0.7269, 0, 0.5]], "relaxed_in": "r²SCAN", "starting_structure": "a calculated one from the Open Quantum Materials Database"}, "ground_state": {"method": "r²SCAN", "program": "our DFT code", "energy_above_hull_meV_per_atom": 0, "magnetic_order": "none"}, "run_times": {"this_property": ["Our DFT code, r²SCAN single point with Bader charges (9 atoms, 686 k-points): 39 s on 4 vCPUs (AMD EPYC)."]}}